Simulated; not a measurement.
{"formula": "Sr2La2CoW2O12", "space_group": "R-3m", "property": "refractive index and optical absorption", "method": {"name": "r²SCAN+U by independent particles, moved to HSE06's gap, without excitons, local fields, phonons or spin–orbit coupling", "program": "dft", "known_error": "We have no test on magnets, and in our tests on 54 other crystals with direct gaps over 1.2 eV, it missed the refractive index measured below the gap by 3% on average."}, "notes": ["In a magnet one shift for all transitions is crude, and those within an ion's own shell, which colour many such crystals, are missing. If p, d or f levels of W form a band edge, spin–orbit coupling mixes them, which can brighten a weak or forbidden transition, though not one that parity forbids, and can shrink the spread between polarisations. r²SCAN+U misplaces the f levels of La, so the transitions from or to them are unreliable.", "The onsets share the error of HSE06's gap. In our tests on 44 magnetic insulators of 3d metals, HSE06 missed the measured gap, mostly an edge of absorption, by 0.7 eV on average, and was usually too wide.", "Coordinates of k are in the reciprocal axes of the conventional cell.", "The remaining notes are on the crystal's structure and ground state.", "In our tests on oxides, the gap in r²SCAN with a U missed measured ones by 0.5 eV on average, and was about as often too wide as too narrow.", "r²SCAN+U can choose the wrong magnetic order, or give one to a crystal that really has none."], "caution": "The crystal's structure or ground state is in some doubt; see the notes after the results.", "values": {"refractive_index_at_long_wavelengths": 2.2, "electronic_permittivity": 4.83, "refractive_index_at_589_nm": 2.27, "refractive_index_at_589_nm_by_polarisation": {"across c": 2.3, "along c": 2.22}, "birefringence_at_long_wavelengths": 0.071, "birefringence_at_589_nm": 0.086, "abbe_number": 20, "onset_of_direct_absorption_at_1_per_μm_eV": 3.44, "onset_above_band_gap_eV": 0.51, "onset_of_direct_absorption_at_10_per_μm_eV": 3.65, "direct_absorption_at_589_nm_per_μm": 0, "efficiency_of_an_ideal_solar_cell_0.5_μm_thick_by_direct_absorption_percent": 1.4}, "structure": {"cell": {"a": 5.587, "c": 26.788}, "sites": [["Sr", "6c", 0, 0, 0.1356], ["La", "6c", 0, 0, 0.2923], ["Co", "3a", 0, 0, 0], ["W", "6c", 0, 0, 0.4222], ["O", "18h", 0.1558, 0.8442, 0.6261], ["O", "18h", 0.1651, 0.8349, 0.212]], "relaxed_in": "r²SCAN+U (U = 2.3 eV on Co and 3 eV on W)", "starting_structure": "a calculated one from the Open Quantum Materials Database"}, "ground_state": {"method": "r²SCAN+U", "program": "dft", "energy_above_hull_meV_per_atom": 37, "magnetic_order": "ferromagnetic", "kind_of_order_is_decided_in_this_method": false}, "notes_on_the_results": {"notes": ["Every transition is moved up by 0.64 eV, which makes the least direct gap 3.15 eV, as in HSE06. The band gap in HSE06 is 2.93 eV, and without phonons nothing is absorbed between the two.", "The transition across r²SCAN+U's least direct gap, at the zone-boundary point k = (0.5, 0, 0.5), is forbidden or nearly so: its Kane energy 2|p|²/m is under 0.01 eV. The first transition at that point whose mean Kane energy is 1 eV or more lies 2.17 eV higher.", "Some polarisation reaches 1 per μm at 3.41 eV, and at 3.55 eV all of them do, a spread of 0.14 eV. By axis, it is first reached at 3.41 eV across c and 3.55 eV along c.", "Up to 10 eV, the mean ε₂, smoothed, has peaks of 2.0 at 3.8 eV and 7.4 at 6.0 eV.", "Sunlight (AM1.5G) offers 2.3 mA/cm² above the band gap of 2.93 eV, of which a film 500 nm thick on a mirror, with no reflection at its front, absorbs 0.6. With only the radiative loss of a perfect absorber with that gap, a film's efficiency would be 1.4%.", "The remaining notes are on the crystal's structure and ground state.", "The magnetic order is undecided, since the lowest states are too close to rank with confidence.", "The gap depends on the order: in r²SCAN+U and on the same k-points, another state, with opposed spins and no net moment, has a gap that is 0.20 eV wider."]}, "run_times": {"this_property": ["HSE06 single point, with its SCF unconverged (19 atoms, 32 k-points, spin-polarised): 52 s on 16 vCPUs (Intel Xeon).", "HSE06 single point (19 atoms, 32 k-points, spin-polarised): 96 s on 16 vCPUs (AMD EPYC).", "r²SCAN+U single point with independent-particle optics, 2 runs (19 atoms, 200 k-points, spin-polarised): 62 s (1 k-point for the optics, 79 empty bands) and 4.2 min (103 empty bands) on 16 vCPUs.", "Together these used 2.0 vCPU-hours."]}}